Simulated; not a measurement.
{"formula": "YAu3", "space_group": "Pmmn", "property": "relaxed structure and ground state", "method": {"name": "vdW-DF3-opt2", "program": "VASP 6.6.1", "in_general": "The crystal is relaxed with density functional theory in VASP, a plane-wave PAW code, using vdW-DF3-opt2, a nonlocal van der Waals functional, with spin. DFT starts from a learned potential's guess (PET-MAD or PET-OMat) where that lies near the starting structure, and from the starting structure too where the guess goes far. A few collinear magnetic orders are tried wherever a moment survives, and the relaxation keeps the starting symmetry unless such an order lowers it. All this is at 0 K, for perfectly ordered crystals, without zero-point energy, spin–orbit coupling or a Hubbard U. VASP gives the energies, forces and stresses, and our own optimiser moves the atoms and the cell, with the stress corrected for the finite cutoff."}, "structure": {"origin_choice": 2, "cell": {"a": 5.007, "b": 6.141, "c": 5.114}, "sites": [["Y", "2a", 0.25, 0.25, 0.1565], ["Au", "2b", 0.25, 0.75, 0.1683], ["Au", "4e", 0.25, 0.5067, 0.662]], "relaxed_in": "vdW-DF3-opt2", "starting_structure": "a calculated one from the Materials Project", "before_relaxation": {"space_group": "Pmmn", "origin_choice": 2, "cell": {"a": 5, "b": 6.228, "c": 5.103}, "sites": [["Y", "2a", 0.25, 0.25, 0.1555], ["Au", "2b", 0.25, 0.75, 0.1691], ["Au", "4e", 0.25, 0.5077, 0.6614]]}}, "values": {"volume_Å3_per_atom": 19.66, "density_g_per_cm3": 14.36, "formation_energy_eV_per_atom": -0.766, "band_gap_eV": 0.0, "magnetic_order": "none"}, "notes_on_the_results": {"notes": ["Relaxed YAu₃: space group Pmmn, 8 atoms in the primitive cell, 19.66 Å³ per atom, 14.36 g/cm³", "Neighbours: Y has 12 Au at 2.98 to 3.07 Å [anticuboctahedron]. Au1 has 8 Au (2 at 2.93, 2 at 2.99 and 4 at 3.08 Å) and 4 Y (2 at 3.00 and 2 at 3.07 Å) [anticuboctahedron]. Au2 has 8 Au at 2.93 to 3.15 Å and 4 Y (1 at 2.98, 1 at 3.03 and 2 at 3.06 Å) [anticuboctahedron].", "Formation energy: −0.766 eV per atom, from hcp Y (space group P6_3/mmc) and fcc Au (space group Fm-3m).", "Magnetism: no moments. No lower state came from starting with parallel spins.", "Band gap (vdW-DF3-opt2): none, so it is a metal. The density of states at the Fermi level, averaged over about 0.1 eV, is 0.34 per eV per atom."]}, "run_times": {"this_calculation": ["VASP, vdW-DF3-opt2 single point, 4 runs (8 atoms): from 66 s (36 k-points, spin-polarised, light settings) to 2.8 min (150 k-points, spin-polarised, light settings) on 16 vCPUs (Intel Xeon), summing to 7.7 min.", "The learned potential PET-OMat, finite-difference Hessian to precondition DFT's relaxation, 2 runs (8 atoms): 9 s each on 4 vCPUs (AMD EPYC).", "VASP, vdW-DF3-opt2 relaxation, 2 runs (8 atoms): 9.2 min (300 k-points, 5 steps) and 10 min (120 k-points, 9 steps) on 16 vCPUs (AMD EPYC).", "VASP, vdW-DF3-opt2 single point with band energies (8 atoms, 300 k-points, bands at 148 k-points): 6.5 min on 16 vCPUs (AMD EPYC).", "Together these used 9.1 vCPU-hours."]}}